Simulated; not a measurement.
{"formula": "Nb6C5", "space_group": "C2/m", "property": "surface energy and work function", "of": {"face": "(0 1 0)", "termination": "half a plane of Nb2C, with 2 C at 1.57 Å beneath it as cut"}, "method": {"name": "r²SCAN on a slab", "program": "dft", "known_error": "In our r²SCAN tests, work functions were 0.2 eV too low on average and up to 0.7 (37 faces of 16 crystals), and five elements' mean surface energies within 21% of measurement; compounds' are untested."}, "notes": ["The surface stress is rough: in our test on one face of a metal, it went from 0.8 to 1.9 N/m with the mesh and the thickness.", "The cut leaves half of one plane on each side, and a face that ends in a whole plane can have very different values.", "The cut breaks 49.4 Nb–Nb (3.08 to 3.35 Å) and 21.2 Nb–C (2.23 to 2.28 Å) bonds per nm², for the two new faces together.", "The slab is bare and stoichiometric. A learned potential (PET-OMat) chose its cut and starting positions, from which r²SCAN relaxed it. A reconstruction may have been missed, and no other thickness was tried."], "caution": "The crystal's structure or ground state is in some doubt; see the notes after the results.", "values": {"surface_energy_J_per_m2": 2.66, "work_function_eV": 3.33, "tensile_surface_stress_averaged_over_directions_N_per_m": 1.9, "outer_atoms_move_out_from_slab_middle_A": {"Nb": -0.22, "C": -0.12}}, "structure": {"cell": {"a": 5.489, "b": 9.495, "c": 5.479, "beta": 109.68}, "sites": [["Nb", "4i", 0.2358, 0, 0.7644], ["Nb", "8j", 0.2404, 0.1765, 0.2466], ["C", "2a", 0, 0, 0], ["C", "4g", 0, 0.3332, 0], ["C", "4h", 0, 0.1647, 0.5]], "relaxed_in": "r²SCAN", "starting_structure": "a measured one from the Crystallography Open Database", "slab": {"atoms": 66, "thickness_A": 14.2, "surface_cell": {"a": 6.32, "b": 8.97, "gamma": 90.1}}}, "ground_state": {"method": "r²SCAN", "program": "dft", "energy_above_hull_meV_per_atom": 0, "magnetic_order": "none"}, "notes_on_the_results": {"notes": ["The remaining notes are on the crystal's structure and ground state.", "Learned potentials relaxed some other structures of this formula and put them higher, and DFT didn't calculate them, so one may still be lower."]}, "run_times": {"this_property": ["The learned potential PET-OMat, screening and relaxations of candidate slabs, 3 runs (at most 112 atoms): from 43 s (1 face) to 4.6 min (17 faces) on 16 vCPUs (AMD EPYC), summing to 6.5 min.", "r²SCAN relaxation in a fixed cell, 3 runs (cell with vacuum, 5 steps): from 2.5 min (55 atoms, 24 k-points) to 6.1 min (66 atoms, 30 k-points) on 16 vCPUs (AMD EPYC), summing to 12 min.", "r²SCAN single point, 6 runs: from 17 s (11 atoms, 1,624 k-points) to 2.2 min (66 atoms, 63 k-points, cell with vacuum) on 16 vCPUs, summing to 7.5 min.", "Together these used 7.0 vCPU-hours.", "These runs were for 3 cuts of its faces together."]}}